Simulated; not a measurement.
{"formula": "NbPo2", "space_group": "R3m", "property": "relaxed structure and formation energy", "method": {"name": "r²SCAN+rVV10", "program": "our DFT code", "known_error": "On layered crystals in our tests, it missed measured formation enthalpies by 0.08 eV per atom and volumes by 1.9% on average."}, "notes": ["A learned potential took the relaxation's first steps, and DFT finished it. No distortion of lower symmetry was looked for, except any that an order of spins or orbitals brings, so the crystal may be unstable against one.", "The values with spin–orbit coupling rest on a further run, with no atom moved and the spins started along c. All the others leave it out. In our tests on six compounds, our DFT code and VASP differed by 0.01 eV per atom on average in the coupling's effect on the formation energy.", "The hull is built from a list of measured and predicted phases of these elements, in the same method. Most of those were relaxed by a learned potential and then loosely by DFT, which in a few left the potential's cell as it was.", "In our tests the cohesive energies of 22 transition metals missed by 0.4 eV per atom on average, and a compound carries its elements' errors in proportion.", "Without spin–orbit coupling, which lowers free atoms of Tl, Pb, Bi and Po, the cohesive energy is too high.", "The density takes Po's mass number as 209.", "A label such as Po1 counts that element's sites, in the structure's order.", "Nearly all the compounds of Po from which the hull is built are copies of like elements' compounds, so a missing competing phase is likelier than usual.", "Polonium has no stable isotope, so this crystal is radioactive.", "r²SCAN+rVV10 can give a metal moments that are too large, or that the real one lacks, and can choose the wrong order."], "caution": "Some of these results are doubtful; see the notes after them.", "values": {"formation_energy_eV_per_atom": -0.232, "energy_above_hull_meV_per_atom": 20, "cohesive_energy_eV_per_atom": 4.12, "band_gap_eV": 0.0, "states_at_fermi_level_per_eV_per_atom": 0.22, "unenhanced_sommerfeld_coefficient_mJ_per_K2_per_mol_of_atoms": 0.51, "density_g_per_cm3": 9.37, "volume_Å3_per_atom": 30.18, "magnetic_order": "ferromagnetic", "kind_of_order_is_decided_in_this_method": false, "net_moment_μB_per_formula_unit": 0.96, "formation_energy_with_spin_orbit_eV_per_atom": -0.131, "band_gap_with_spin_orbit_eV": 0.0, "states_at_fermi_level_with_spin_orbit_per_eV_per_atom": 0.44, "dimensions_of_bonding": 2, "is_polar": true, "nearest_neighbours_Å": {"Nb–Po": 2.9}, "neighbours": {"Nb": "6 Po (3 at 2.90 and 3 at 2.91 Å) [trigonal prism]", "Po1": "3 Nb at 2.90 Å", "Po2": "3 Nb at 2.91 Å"}, "shortest_distances_of_other_pairs_Å": {"Po–Po": 3.8, "Nb–Nb": 3.81}, "lowest_mixture_of_other_formulas": [{"formula": "Nb2Po3", "space_group": "C2/m", "share_of_atoms": 0.556, "formation_energy_eV_per_atom": -0.213, "structure_is_by_analogy": true}, {"formula": "NbPo3", "space_group": "Cmcm", "share_of_atoms": 0.444, "formation_energy_eV_per_atom": -0.201, "structure_is_by_analogy": true}], "energy_above_that_mixture_meV_per_atom": -24}, "structure": {"cell": {"a": 3.807, "c": 21.643}, "sites": [["Nb", "3a", 0, 0, 0], ["Po", "3a", 0, 0, 0.2458], ["Po", "3a", 0, 0, 0.4212]], "relaxed_in": "r²SCAN+rVV10", "before_relaxation": {"source": "a guess, made by putting other elements into another crystal's structure, with its cell estimated from like compounds, by learned potentials and a fit to DFT's volumes", "space_group": "R3m", "cell": {"a": 3.882, "c": 21.723}, "sites": [["Nb", "3a", 0, 0, 0], ["Po", "3a", 0, 0, 0.2461], ["Po", "3a", 0, 0, 0.4206]]}}, "notes_on_the_results": {"notes": ["The states at the Fermi level are averaged over about 0.1 eV. Its bands overlap so little that this average may be what gives it most of them, so they and the Sommerfeld coefficient are only rough.", "The strongest bonds, judged by their lengths, form layers, and the shortest contact between those is Po–Po at 4.06 Å.", "The formation energy is relative to bcc Nb and simple cubic Po.", "The crystal lies 20 meV per atom above another structure of this formula, one built by analogy with a form of NbTe₂, in space group C2/m. That structure has a formation energy of −0.252 eV per atom and 29.0 Å³ per atom, and is listed with 9 atoms in its primitive cell. On its own mesh of k-points, that structure's gap is zero in r²SCAN+rVV10.", "The relaxed crystal is itself among the listed phases, one built by analogy with a form of NbSe₂.", "The magnetic order is undecided, since the lowest states are too close to rank with confidence.", "It has no gap, as the valence and conduction bands overlap, by at least 0.10 eV.", "With spin–orbit coupling it has no gap, as the valence and conduction bands, of both spins together, overlap by at least 0.20 eV. Without it there is none, as they overlap by at least 0.10 eV. The two overlaps come from different k-points, so a change in them needn't all be the coupling's."]}, "run_times": {"relaxation_and_ground_state": ["The learned potential PET-MAD, first guess at the structure, which DFT may not use (3 atoms): 13 s on 4 vCPUs (AMD EPYC).", "Our DFT code, r²SCAN+rVV10 single point, 6 runs: from 4 s (3 atoms, 432 k-points, light settings) to 25 s (3 atoms, 1,024 k-points, spin-polarised, light settings) on 4 vCPUs (AMD EPYC), summing to 80 s.", "Our DFT code, r²SCAN+rVV10 single point, 4 runs (spin-polarised, light settings): from 12 s (6 atoms, 216 k-points) to 88 s (12 atoms, 256 k-points) on 16 vCPUs, summing to 3.1 min.", "Our DFT code, r²SCAN+rVV10 relaxation, 4 runs (spin-polarised): from 2.0 min (3 atoms, 500 k-points, 17 steps) to 4.1 min (6 atoms, 1,568 k-points, 16 steps) on 16 vCPUs, summing to 11 min.", "Our DFT code, r²SCAN+rVV10 single point with band energies, 4 runs (3 atoms, 3,136 k-points, spin-polarised): from 33 s (bands at 30 k-points) to 44 s (bands at 970 k-points) on 16 vCPUs (AMD EPYC), summing to 2.6 min.", "Our DFT code, r²SCAN+rVV10 single point with density of states (3 atoms, 1,728 k-points, spin-polarised): 25 s on 16 vCPUs (AMD EPYC).", "Our DFT code, r²SCAN+rVV10+SOC single point with density of states (3 atoms, 1,728 k-points): 77 s on 16 vCPUs (AMD EPYC).", "Our DFT code, r²SCAN+rVV10+SOC single point with band energies (3 atoms, 1,728 k-points, bands at 16 k-points): 65 s on 16 vCPUs (AMD EPYC).", "Together these used 5.3 vCPU-hours."]}}